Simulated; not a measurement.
{"film": "amorphous Ga–Zn oxide (Ga:Zn = 1:2)", "defect": "one added O", "series": "Added O atoms in amorphous Ga–Zn oxide (Ga:Zn = 1:2), from site to site", "method": "Plane-wave PAW DFT in our DFT code, at the one k-point (¼, ¼, ¼) and at the film's own fixed lattice. r²SCAN found the structures, with the middle of a smooth cutoff at 330 eV in the searches and then at 540 eV. HSE06, DD-PBE0 and HISS are single points at those structures, at 510 eV. DD-PBE0 has 1/ε∞ = 0.302 of exact exchange, by the film's calculated ε∞, and HISS is a double range-separated hybrid. An even number of electrons was relaxed without spin, and then tested for a lower magnetic state in r²SCAN, but in the hybrids only at a peroxide's saddles with a narrow gap. \"HSE06, relaxed\" is no single point, but has each structure converged again in HSE06. At each charge DFT relaxed starting structures about the site. Where a first round of those gave a form of the wanted sort, with an even number of electrons, a learned potential proposed more. The lowest form of that sort was taken, which needn't be the lowest in the cell. Where hops were searched, it then settled, step by step, into any lower minimum that it reaches with its charge kept, either over less than 0.2 eV or, if that minimum is no hop away, by a way no higher than its lowest hop. The film wasn't annealed about it. At −2 the added O is an oxide ion like the rest, and is taken to be the one that is left over when all O are matched to the perfect film's sites by the least movement. At 0 two O are bonded, as a peroxide. The first starts lay within about 3.5 Å of the chosen O, and were followed wherever they relaxed to. The charge −1, which has one hole within 4.2 Å of the added O, was searched from their forms. A single hole counts as trapped if two atoms have at least 0.45 of its spin in r²SCAN, by Hirshfeld's moments. r²SCAN tends to spread a hole, and to distort the film too little about it. It may find none where a hybrid would, and the hybrids' single points may bind one too weakly. That, or a missed form, would make the correlation energy U too low. So a hole was also relaxed in HSE06 directly, with the metals pushed back from one O near the defect, and the spin set there. It began from r²SCAN's lowest minimum, or from the form with no hole, and r²SCAN's starts may include its result. In \"HSE06, relaxed\", levels and comparisons between sites take the lower of the two forms, unless that hole went over 4.2 Å away. Where it's over 0.1 eV the lower, those comparisons leave out the other methods' values that involve this charge, as a film's means always do. They leave out those values in every method where HSE06's hole didn't stay at the defect, and r²SCAN's lies over 0.2 eV above one that spread or went elsewhere. A formation energy has the Fermi level at the same method's conduction edge, counts O from ½O₂ at rest, and has Kumagai and Oba's correction for a charge's images. A level (q/q′) is the Fermi level at which those charges' lowest forms tie. Unless they say otherwise, levels are counted from the same method's conduction edge in the perfect cell, with its atoms at rest, so a positive one is in the band. The valence edge is that cell's highest filled level, and a level under it means that the holes would rather be in the band. Two charges' forms may lie at different places, and what is calculated from both then includes the energy of that move. The edges are from a 2×2×2 mesh through Γ. Electrons that spread over more than a quarter of the atoms are the band's, and give no value. Atoms' charges and spins, lengths and harmonic wavenumbers are r²SCAN's, the last with all but the defect's own atoms held. A free energy adds the ideal gases, those atoms' modes and an O₂'s spin states, less the chosen O's three modes for each O of the film that those atoms include or replace, and no other change in the film's vibrations or edges. To see whether the glass itself had relaxed, each of r²SCAN's forms was undone and relaxed, which can miss a gain. A form one hop away wasn't, and may include one. It's the end of a hop that was recorded, and others may end lower. In, Ga and Zn count as bonded to O, F or N within 2.65, 2.35 and 2.5 Å, and to Cl within 0.35 more. Two anions are bonded within 2.1 Å, or 2.3 with Cl. A metal's count of O leaves out an added O₂. Its bond to O is broken or made if it passes that length by 0.15 Å on both sides. Coordinates are in Å from the middle of the defect's anions, or from the O that has most of a lone hole, as are a form's distances to the chosen site and to other forms. The film's change leaves out any atom that is added or taken out, with its bonds.", "film's_making": "The film is modelled by 7 cubic, periodic and stoichiometric cells of 156 atoms, with no surface and no hydrogen of their own. A learned potential cooled each from a melt, at 30 K/ps from 1,900 to 700 K, at no pressure. Most compositions were cooled more slowly, but those like this one then tend to crystallise. 1 more of this film's cells was dropped for beginning to crystallise. r²SCAN relaxed the cells to zero pressure, though a cube keeps a shear stress of about 1 GPa, and aged them: it put a vacancy (neutral, and +2) or a proton at each O, or a hydride beside each metal atom, relaxed, undid that and relaxed again, and kept any form that was over 0.04 eV lower with no O–O or metal–metal bond. A wider search can still find lower ones. A sputtered or ALD film isn't made so, and its structure may differ.", "known_errors": "At 30 sites of ten such defects in three compositions, r²SCAN's search was repeated with up to twice the starts and other random shakes. Of their 55 forms, 51 kept their energy within 0.05 eV. The other four differed by 0.3 to 0.5 eV (20 to 35% of r²SCAN's mean gap), two each way, so a search can miss a lower form. In cells four times as large, relaxed again in r²SCAN at the lower cutoff and with no new search, 55 formation energies moved by 0.13 eV, and 39 levels by 0.12 (root mean squares; both about 9% of that gap). Those of charged added O, of two holes and of two trapped electrons moved by up to 0.5. At the same structures, 16 r²SCAN levels differed in VASP by 0.04 eV, and 47 formation energies by 0.08 (root mean squares; 3 and 6% of that gap). From each method's conduction edge, 27 two-electron levels of added O, and of N, F or Cl in an O's place, lay on average 0.60 eV higher in r²SCAN than in the RPA with G₀W₀'s edge, and 0.42 higher in HSE06 (20 and 14% of G₀W₀'s gap). DD-PBE0's and HISS's differed from the RPA's by 2 and 4% of it (root mean squares).", "lab_check": "No energy or level of this defect in an amorphous film was compared with a measurement, so those and their trends with composition are unchecked. We found no sound measured energy of a peroxide of In, Ga or Zn. In crystals, the enthalpies of making Li₂O₂, SrO₂ and BaO₂ from their metals' oxides and O₂ were compared with measured ones, at 298 K and with r²SCAN's harmonic modes. HSE06's were too high by 0.29 eV for each added O (a root mean square; 49% of their size), which misses our bar of 0.2 eV, DD-PBE0's by 49%, HISS's by 41% and r²SCAN's by 27%. HSE06's changes between metals were off by 17% of the measured changes, within our bar of 50%. HSE06's gap of amorphous InGaZnO₄ is 21% under measured ones, and DD-PBE0's and HISS's are 8 to 9% over.", "cell": {"atoms": "Ga24 Zn48 O84", "side_Å": 12.56, "film's_density_g/cm³": 5.14}, "site": "cell 4, site 104, an O that was chosen at random, apart from its cell's others", "cell's_gap_eV": {"r²SCAN": 1.69, "HSE06": 2.92, "DD-PBE0": 4.14, "HISS": 3.82, "HSE06, relaxed": 2.95}, "calculated_static_permittivity_in_the_correction": 10.6, "charges": [{"charge": "0", "starting_structures": "39", "it_is": "a peroxide ion", "bonds": ["O–O at 1.506 Å"], "its_anions": [{"atom": "O", "Bader_charge_e": -0.74}, {"atom": "O", "its_metals_(and_how_many_O_each_has)": "Zn at 2.00 Å (4 O), Zn at 2.09 Å (4 O)", "Bader_charge_e": -0.66}], "from_the_chosen_site_Å": 3.0, "film's_change": {"furthest_move": "Zn by 0.66 Å", "move_over_0.5_Å": "1 Zn and 1 O", "bonds_broken": "4 Zn–O", "bonds_made": "3 Zn–O"}, "atoms_within_3.5_Å_xyz": "O -0.23 -0.19 0.69; O 0.23 0.19 -0.69; Zn -1.65 1.27 0.88; Zn 2.17 -0.30 -0.59; Zn 0.89 2.14 -0.31; Zn 0.43 -2.01 1.24; Zn 1.21 0.72 2.11; O 2.39 1.30 0.60; O -0.43 2.72 1.10; O -2.43 1.46 -0.94; O 2.16 -2.10 0.33; O 1.51 -1.12 2.73", "its_own_atoms'_wavenumbers_cm⁻¹": [833, 491, 414, 345, 267, 205], "to_add_for_a_free_energy_eV": {"against": "0.2 bar of O₂"}}, {"charge": "−1", "starting_structures": "9, of which 8 spread the hole over many atoms", "its_anions": [{"atom": "O", "its_metals_(and_how_many_O_each_has)": "Zn at 1.92 Å (4 O), Zn at 2.02 Å (4 O), Zn at 2.06 Å (4 O)", "Bader_charge_e": -0.95, "spin": 0.57}], "atoms_with_at_least_0.1_of_the_hole's_spin": [{"atom": "O", "its_metals_(and_how_many_O_each_has)": "Zn at 1.92 Å (4 O), Zn at 2.02 Å (4 O), Zn at 2.06 Å (4 O)", "Bader_charge_e": -0.95, "spin": 0.57, "is_the_defect's_own_atom": true}, {"atom": "O", "its_metals_(and_how_many_O_each_has)": "Zn at 1.90 Å (4 O), Zn at 1.93 Å (4 O), Zn at 2.01 Å (4 O)", "Bader_charge_e": -1.11, "spin": 0.32, "from_the_first_Å": 2.32, "is_the_defect's_own_atom": false}], "from_the_chosen_site_Å": 3.59, "film's_change": {"furthest_move": "Zn by 0.78 Å", "move_over_0.5_Å": "1 Zn and 1 O", "bonds_broken": "4 Zn–O", "bonds_made": "2 Zn–O"}, "of_which_the_images'_correction_in_r²SCAN_eV": 0.16, "the_hole_as_it_relaxed_in_HSE06_directly,_with_that_method's_lengths_and_spins": {"its_anions": [{"atom": "O", "its_metals_(and_how_many_O_each_has)": "Ga at 1.90 Å (4 O), Zn at 2.00 Å (4 O)", "spin": 0.78}], "atoms_with_at_least_0.1_of_the_hole's_spin": [{"atom": "O", "its_metals_(and_how_many_O_each_has)": "Ga at 1.90 Å (4 O), Zn at 2.00 Å (4 O)", "spin": 0.78, "is_the_defect's_own_atom": true}, {"atom": "O", "its_metals_(and_how_many_O_each_has)": "Zn at 1.98 Å (4 O), Zn at 1.98 Å (4 O), Zn at 2.00 Å (4 O), Zn at 2.11 Å (4 O)", "spin": 0.14, "from_the_first_Å": 2.47, "is_the_defect's_own_atom": false}], "from_the_chosen_site_Å": 3.7, "from_the_other_charges'_forms_Å": {"0": 2.2, "−2": 0.5}, "film's_change": {"furthest_move": "Zn by 1.72 Å", "move_over_0.5_Å": "5 Zn, 4 O and 1 Ga", "bonds_broken": "2 Ga–O and 5 Zn–O", "bonds_made": "6 Zn–O"}}}, {"charge": "−2", "starting_structures": "48", "it_is": "an oxide ion", "its_anions": [{"atom": "O", "its_metals_(and_how_many_O_each_has)": "Ga at 1.82 Å (4 O), Zn at 1.94 Å (4 O), Zn at 2.03 Å (4 O)", "Bader_charge_e": -1.31}], "from_the_chosen_site_Å": 3.79, "film's_change": {"furthest_move": "Zn by 1.72 Å", "move_over_0.5_Å": "6 Zn, 4 O and 1 Ga", "bonds_broken": "2 Ga–O and 6 Zn–O", "bonds_made": "6 Zn–O"}, "its_own_atoms'_wavenumbers_cm⁻¹": [666, 439, 202], "highest_filled_Kohn–Sham_level,_where_it's_over_the_valence_edge_and_lies_at_the_defect,_from_the_conduction_edge_eV": {"r²SCAN": -0.89, "HSE06": -2.09, "DD-PBE0": -3.3, "HISS": -2.95, "HSE06, relaxed": -2.13}, "of_which_the_images'_correction_in_r²SCAN_eV": 0.55, "to_add_for_a_free_energy_eV": {"against": "0.2 bar of O₂"}}], "between_the_charges'_forms_in_r²SCAN_Å": {"0 and −1": 1.4, "0 and −2": 2.4, "−1 and −2": 3.1}, "levels_from_the_conduction_edge_eV": {"(0/−2)": {"HSE06, relaxed": -1.17}, "(0/−1)": {"HSE06, relaxed": -0.65}, "(−1/−2)": {"HSE06, relaxed": -1.68}}, "those_levels_over_the_valence_edge_eV": {"(0/−2)": {"HSE06, relaxed": 1.78}, "(0/−1)": {"HSE06, relaxed": 2.29}, "(−1/−2)": {"HSE06, relaxed": 1.27}}, "correlation_energy_U,_the_second_electron's_level_less_the_first's_eV": {"HSE06, relaxed": -1.03}, "stablest_of_these_charges_at_the_conduction_edge,_before_any_hop": {"r²SCAN": "−2", "HSE06": "−2", "DD-PBE0": "−2", "HISS": "−2", "HSE06, relaxed": "−2"}, "those_methods_agree_on_it": true, "notes": ["At charge −2, the film doesn't go back once the defect is undone, but in r²SCAN stays 0.14 eV over where it began.", "At charge −1, r²SCAN's search also reached a form that is 0.29 eV lower, but isn't counted, as it spreads its hole over many atoms."], "note_on_the_runs": "A run of rough relaxations has up to four, with the time of all and the steps of the longest.", "run_times": ["rough r²SCAN relaxations of a search, in our DFT code, 38 runs (156 to 157 atoms): 64 to 1,911 s each on 4 vCPUs (AMD EPYC, Intel Xeon).", "relaxations with a learned potential, and not DFT, 2 runs (157 atoms): 5 to 6 s each on one shared H100.", "r²SCAN relaxation and single point, in our DFT code, 7 runs (156 to 157 atoms): 297 to 750 s each on 8 vCPUs (Intel Xeon).", "single points in HSE06, DD-PBE0, HISS, with the search for lower states, in our DFT code, 4 runs (156 to 157 atoms): 38 to 100 s each on one H100.", "HSE06 relaxation and single point, in our DFT code, 5 runs (156 to 157 atoms): 19 to 79 s each on one H100.", "r²SCAN force constants by finite differences, in our DFT code, 3 runs (156 to 157 atoms): 162 to 775 s each on 8 vCPUs (AMD EPYC, Intel Xeon).", "the molecule O₂ in each method, in our DFT code (2 atoms): 43 s on one H200.", "single points in r²SCAN, HSE06, DD-PBE0, HISS, with the search for lower states, in our DFT code (156 atoms): 116 s on one H100.", "single points in HSE06, with the search for lower states, in our DFT code (156 atoms): 33 s on one H100."]}